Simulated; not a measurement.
{"formula": "BeSiAsP", "space_group": "I2_12_12_1", "property": "point defect", "of": {"defect": "C on As's site"}, "method": {"name": "r²SCAN supercell at one k-point, searched from several starting structures in PBEsol, corrected for its size, and set against HSE06's band edges", "program": "VASP 6.6.1, with our DFT code for the band edges and the permittivity, and pydefect 0.10.1 for the correction", "known_error": "Twenty-four acceptors' levels were 0.26 eV from measured ones on average, and mostly too deep; formation energies were 0.5 eV off for Schottky and Frenkel pairs, nearly all in halides, and a like calculation of neutral oxygen vacancies was 0.8 eV off."}, "notes": ["Charges from +1 to −1 were calculated, in a supercell of 48 atoms whose images lie 9.8 Å apart. There, at one mean-value k-point, away from Γ, VASP relaxed eight defect structures with PBEsol, and then, with r²SCAN, the best at each charge that the defect held. A relaxation stops, often at its first step in the second functional, once it is predicted to gain under 4 meV more in the first or 8 meV in the second, and that gain is counted. One that runs out of steps may have up to 50 meV left. The size correction (after Kumagai and Oba) uses a static permittivity of 10.1 to 10.5 by axis.", "Only the nearest neighbours are listed, so longer bonds may be left out.", "The remaining notes are on the crystal's structure and ground state.", "The gap in r²SCAN is typically 20 to 30% too narrow, by our tests."], "caution": "Some of these results are doubtful; see the notes after them.", "values": {"host_band_gap_eV": 1.53, "stable_charges": [0, -1], "transition_levels": [{"charges": "0/-1", "above_valence_band_eV": 0.07, "below_conduction_band_eV": 1.46, "kind": "shallow acceptor"}], "formation_energy_with_fermi_level_at_valence_band_top_eV": {"0": 2.29, "-1": 2.36}, "formation_energy_with_fermi_level_in_mid_gap_eV": 1.6, "growth_for_these_energies": {"favours_the_defect": "most", "chemical_potentials_from_elements_at_0_K_eV": {"C": -0.13, "As": -0.17}, "in_equilibrium_with": ["the phases into which the crystal would decompose, in its place", "solid BeSiAs₂ from the Materials Project", "solid BeAs₂ (structure by analogy)", "solid Be₂C from the Materials Project", "solid SiC from the Materials Project"]}}, "structure": {"cell": {"a": 5.221, "b": 5.233, "c": 10.416}, "sites": [["Be", "4c", 0, 0.25, 0.119], ["Si", "4c", 0, 0.25, 0.6213], ["As", "4a", 0.7692, 0, 0.25], ["P", "4b", 0.25, 0.0107, 0]], "relaxed_in": "r²SCAN", "starting_structure": "a calculated one from the Open Quantum Materials Database"}, "ground_state": {"method": "r²SCAN", "program": "our DFT code", "energy_above_hull_meV_per_atom": 8, "magnetic_order": "none"}, "notes_on_the_results": {"notes": ["Aligned by the mean electrostatic potential, HSE06's valence-band top lies 0.27 eV below r²SCAN's, and its conduction-band bottom 0.09 eV above r²SCAN's, whose gap is 1.17 eV with the supercell's settings. Unless it is said below, a deep level stays put while those edges move, so its depth changes by that edge's shift.", "The level (0/−1) is shallow: no deeper state of its hole was found by a search that began in PBEsol, and a hydrogen-like model with a calculated band mass of 0.5 free-electron masses binds it by roughly 0.065 eV.", "At a charge of −1, it has 2 Be at 1.87 Å and 2 Si at 1.87 Å, where As had 2 Be at 2.24 Å and 2 Si at 2.34 Å.", "These energies put the crystal 8 meV per atom above its competing phases of other formulas, which is within the functional's error, so it is taken as level with them, which narrows the chemical potentials' range or fixes them.", "Another form of this crystal is 5 meV per atom lower, so this one may be unstable to a distortion that this supercell can't hold."]}, "run_times": {"this_property": ["Our DFT code, r²SCAN single point (8 atoms, 72 k-points): 6 s on 4 vCPUs (AMD EPYC).", "Our DFT code, HSE06 single point with band energies, 2 runs (8 atoms, 5×5×5 k-mesh): 47 s (bands at 2 k-points) and 49 s (bands at 1 k-point) on 16 vCPUs (AMD EPYC).", "Our DFT code, r²SCAN single point with band energies (8 atoms, 128 k-points, bands at 4 k-points): 9 s on 4 vCPUs (AMD EPYC).", "Our DFT code, r²SCAN DFPT Γ-point phonons, permittivity and Born charges with their ground state (8 atoms, 144 k-points, 9×9×9 k-mesh for the density and further k-points of its own for the field's response): 36 s on 16 vCPUs (AMD EPYC).", "pydefect, finite-size charge corrections, 7 runs: 1 to 2 s each on 4 vCPUs (AMD EPYC), summing to 13 s.", "Its runs, timed or not, include those on the perfect crystal, and any on an element, but not those behind its hull of competing phases."]}}